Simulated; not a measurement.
{"series": "AlN with n Be on cation sites and n Sn on cation sites, in a cell of 48 formula units, stress-free", "what_changes": "the number n", "about": "These values are gathered from the members' own records, and the series may have further members that aren't given here. A pair of members is compared in the methods that have both. The methods disagree on it if two put it in opposite orders, each by more than any stated margin, and it's otherwise too close to tell if one is within that margin. Signs are counted likewise. A percentage is null where the mean size is within the margin. Agreement between methods doesn't show that they're right.", "quantities": [{"quantity": "the rock salt phase's energy over the wurtzite phase's, in meV per formula unit", "methods_and_checks": ["DFT, from structures that the learned potential PET-MAD proposed. Each semilocal functional has its own relaxations, and any other method is a single point on those of r²SCAN+rVV10. Rock salt's cations are always quasi-random. The nearest checks against measurements follow, for r²SCAN+rVV10. The dopant's share past which rock salt is lower than wurtzite, against where it first appears in films: 33% off on 4 values (mark 25%). This missed our marks. It's 49% against 35 to 40% in AlScN, 37% against 58% in ZnMgO, and 19% against 30% in AlCrN."], "members": [{"member": "n = 0 (Al48N48)", "r²SCAN+rVV10": 300.9, "r²SCAN": 342.2, "PBEsol": 208.7, "LDA": 194.0, "HSE06": 290.4, "RPA@r²SCAN": 313.4}, {"member": "n = 2 (Al44Be2Sn2N48)", "r²SCAN+rVV10": 353.3, "r²SCAN": 393.6, "PBEsol": 265.3, "LDA": 254.2, "HSE06": 346.6}, {"member": "n = 4 (Al40Be4Sn4N48)", "r²SCAN+rVV10": 367.2, "r²SCAN": 406.5, "PBEsol": 285.8, "LDA": 276.5, "HSE06": 364.5}, {"member": "n = 6 (Al36Be6Sn6N48)", "r²SCAN+rVV10": 384.2, "r²SCAN": 421.5, "PBEsol": 310.4, "LDA": 302.7, "HSE06": 385.5}, {"member": "n = 8 (Al32Be8Sn8N48)", "r²SCAN+rVV10": 419.3, "r²SCAN": 454.9, "PBEsol": 350.6, "LDA": 345.2, "HSE06": 424.5}, {"member": "n = 12 (Al24Be12Sn12N48)", "r²SCAN+rVV10": 442.0, "r²SCAN": 471.0, "PBEsol": 390.5, "LDA": 388.5, "HSE06": 453.8}], "agreement": {"margin": 2.0, "all methods": {"on_each_member's_sign": {"agree": 6, "disagree": 0}, "on_each_pair's_order": {"agree": 15, "disagree": 0}}, "r²SCAN against r²SCAN+rVV10": {"on_each_member's_sign": {"agree": 6, "disagree": 0}, "on_each_pair's_order": {"agree": 15, "disagree": 0}, "mean_difference": 37.1, "mean_absolute_difference_as_percent_of_the_mean_size": 9.8, "mean_absolute_difference_in_changes_between_members_as_percent_of_their_mean_size": 8.4}, "PBEsol against r²SCAN+rVV10": {"on_each_member's_sign": {"agree": 6, "disagree": 0}, "on_each_pair's_order": {"agree": 15, "disagree": 0}, "mean_difference": -75.9, "mean_absolute_difference_as_percent_of_the_mean_size": 20.1, "mean_absolute_difference_in_changes_between_members_as_percent_of_their_mean_size": 29.2}, "LDA against r²SCAN+rVV10": {"on_each_member's_sign": {"agree": 6, "disagree": 0}, "on_each_pair's_order": {"agree": 15, "disagree": 0}, "mean_difference": -84.3, "mean_absolute_difference_as_percent_of_the_mean_size": 22.3, "mean_absolute_difference_in_changes_between_members_as_percent_of_their_mean_size": 38.2}, "HSE06 against r²SCAN+rVV10": {"on_each_member's_sign": {"agree": 6, "disagree": 0}, "on_each_pair's_order": {"agree": 15, "disagree": 0}, "mean_difference": -0.267, "mean_absolute_difference_as_percent_of_the_mean_size": 1.7, "mean_absolute_difference_in_changes_between_members_as_percent_of_their_mean_size": 16.4}}}, {"quantity": "the wurtzite phase's gap, in eV", "methods_and_checks": ["DFT, from structures that the learned potential PET-MAD proposed. Each semilocal functional has its own relaxations, and any other method is a single point on those of r²SCAN+rVV10. The gap counts a defect's level. The nearest checks against measurements follow. The HSE06 gap, against AlScN, AlBN, AlYN and ZnMgO films: 12% off on 13 values (mark 10%); the changes are 39% off; 7 of 8 go the right way. This missed our marks."], "members": [{"member": "n = 0 (Al48N48)", "r²SCAN+rVV10": 4.89, "r²SCAN": 4.9, "PBEsol": 4.11, "LDA": 4.42, "HSE06": 5.63, "G₀W₀@r²SCAN": 6.42}, {"member": "n = 2 (Al44Be2Sn2N48)", "r²SCAN+rVV10": 3.97, "r²SCAN": 3.98, "PBEsol": 3.32, "LDA": 3.51, "HSE06": 4.8}, {"member": "n = 4 (Al40Be4Sn4N48)", "r²SCAN+rVV10": 3.07, "r²SCAN": 3.08, "PBEsol": 2.52, "LDA": 2.66, "HSE06": 3.92}, {"member": "n = 6 (Al36Be6Sn6N48)", "r²SCAN+rVV10": 2.55, "r²SCAN": 2.56, "PBEsol": 2.03, "LDA": 2.15, "HSE06": 3.39}, {"member": "n = 8 (Al32Be8Sn8N48)", "r²SCAN+rVV10": 2.38, "r²SCAN": 2.39, "PBEsol": 1.87, "LDA": 1.99, "HSE06": 3.2}, {"member": "n = 12 (Al24Be12Sn12N48)", "r²SCAN+rVV10": 2.06, "r²SCAN": 2.08, "PBEsol": 1.57, "LDA": 1.68, "HSE06": 2.87}], "agreement": {"margin": 0.03, "all methods": {"on_each_member's_sign": {"agree": 6, "disagree": 0}, "on_each_pair's_order": {"agree": 15, "disagree": 0}}, "r²SCAN against r²SCAN+rVV10": {"on_each_member's_sign": {"agree": 6, "disagree": 0}, "on_each_pair's_order": {"agree": 15, "disagree": 0}, "mean_difference": 0.0117, "mean_absolute_difference_as_percent_of_the_mean_size": 0.4, "mean_absolute_difference_in_changes_between_members_as_percent_of_their_mean_size": 0.3}, "PBEsol against r²SCAN+rVV10": {"on_each_member's_sign": {"agree": 6, "disagree": 0}, "on_each_pair's_order": {"agree": 15, "disagree": 0}, "mean_difference": -0.583, "mean_absolute_difference_as_percent_of_the_mean_size": 18.5, "mean_absolute_difference_in_changes_between_members_as_percent_of_their_mean_size": 9.8}, "LDA against r²SCAN+rVV10": {"on_each_member's_sign": {"agree": 6, "disagree": 0}, "on_each_pair's_order": {"agree": 15, "disagree": 0}, "mean_difference": -0.418, "mean_absolute_difference_as_percent_of_the_mean_size": 13.3, "mean_absolute_difference_in_changes_between_members_as_percent_of_their_mean_size": 3.4}, "HSE06 against r²SCAN+rVV10": {"on_each_member's_sign": {"agree": 6, "disagree": 0}, "on_each_pair's_order": {"agree": 15, "disagree": 0}, "mean_difference": 0.815, "mean_absolute_difference_as_percent_of_the_mean_size": 25.8, "mean_absolute_difference_in_changes_between_members_as_percent_of_their_mean_size": 3.3}}}, {"quantity": "the barrier to uniform reversal by the layered hexagonal structure, in meV per formula unit", "methods_and_checks": ["DFT, from structures that the learned potential PET-MAD proposed. Each semilocal functional has its own relaxations, and any other method is a single point on those of r²SCAN+rVV10. A barrier is its top over the starting state, so it leaves out the larger climb from any lower structure on the way. Barriers have no measured values. The nearest checks against measurements follow, for r²SCAN+rVV10. The steepest slope of a uniform reversal's energy against its polarisation, in stress-free cells, against alloy films' coercive fields: 4.0 times as large on 9 values (mark 50%). This missed our marks. In clamped AlScN it's 6 times. Films switch by nuclei and moving walls. That slope's relative changes, against those of coercive fields: the changes are 39% off; 12 of 14 go the right way. This met our marks."], "members": [{"member": "n = 0 (Al48N48)", "r²SCAN+rVV10": 226.2, "r²SCAN": 234.8, "PBEsol": 194.5, "LDA": 194.1, "HSE06": 223.6, "RPA@r²SCAN": 243.0}, {"member": "n = 2 (Al44Be2Sn2N48)", "r²SCAN+rVV10": 246.2, "r²SCAN": 255.1, "PBEsol": 214.6, "LDA": 214.6, "HSE06": 244.4}, {"member": "n = 4 (Al40Be4Sn4N48)", "r²SCAN+rVV10": 254.1, "r²SCAN": 262.2, "PBEsol": 224.9, "LDA": 226.4, "HSE06": 252.2}, {"member": "n = 6 (Al36Be6Sn6N48)", "r²SCAN+rVV10": 275.3, "r²SCAN": 282.4, "PBEsol": 247.2, "LDA": 250.6, "HSE06": 273.9}, {"member": "n = 8 (Al32Be8Sn8N48)", "r²SCAN+rVV10": 291.4, "r²SCAN": 297.4, "PBEsol": 265.3, "LDA": 270.5, "HSE06": 290.6}, {"member": "n = 12 (Al24Be12Sn12N48)", "r²SCAN+rVV10": 300.4, "r²SCAN": 303.5, "PBEsol": 280.1, "LDA": 287.1, "HSE06": 300.7}], "agreement": {"margin": 2.0, "all methods": {"on_each_member's_sign": {"agree": 6, "disagree": 0}, "on_each_pair's_order": {"agree": 15, "disagree": 0}}, "r²SCAN against r²SCAN+rVV10": {"on_each_member's_sign": {"agree": 6, "disagree": 0}, "on_each_pair's_order": {"agree": 15, "disagree": 0}, "mean_difference": 6.97, "mean_absolute_difference_as_percent_of_the_mean_size": 2.6, "mean_absolute_difference_in_changes_between_members_as_percent_of_their_mean_size": 7.2}, "PBEsol against r²SCAN+rVV10": {"on_each_member's_sign": {"agree": 6, "disagree": 0}, "on_each_pair's_order": {"agree": 15, "disagree": 0}, "mean_difference": -27.8, "mean_absolute_difference_as_percent_of_the_mean_size": 10.5, "mean_absolute_difference_in_changes_between_members_as_percent_of_their_mean_size": 14.1}, "LDA against r²SCAN+rVV10": {"on_each_member's_sign": {"agree": 6, "disagree": 0}, "on_each_pair's_order": {"agree": 15, "disagree": 0}, "mean_difference": -25.0, "mean_absolute_difference_as_percent_of_the_mean_size": 9.4, "mean_absolute_difference_in_changes_between_members_as_percent_of_their_mean_size": 24.5}, "HSE06 against r²SCAN+rVV10": {"on_each_member's_sign": {"agree": 6, "disagree": 0}, "on_each_pair's_order": {"agree": 15, "disagree": 0}, "mean_difference": -1.37, "mean_absolute_difference_as_percent_of_the_mean_size": 0.6, "mean_absolute_difference_in_changes_between_members_as_percent_of_their_mean_size": 3.4}}}, {"quantity": "the barrier on the lowest free path found, in meV per formula unit", "methods_and_checks": ["DFT, from structures that the learned potential PET-MAD proposed. Each semilocal functional has its own relaxations, and any other method is a single point on those of r²SCAN+rVV10. A barrier is its top over the starting state, so it leaves out the larger climb from any lower structure on the way. On a free path the rows of atoms needn't reverse in step, so its barrier depends on the cell's size. The main method is r²SCAN+rVV10. The other methods have only the saddle that is highest in the main one. Barriers have no measured values. The nearest checks against measurements follow, for r²SCAN+rVV10. The steepest slope of a uniform reversal's energy against its polarisation, in stress-free cells, against alloy films' coercive fields: 4.0 times as large on 9 values (mark 50%). This missed our marks. In clamped AlScN it's 6 times. Films switch by nuclei and moving walls. That slope's relative changes, against those of coercive fields: the changes are 39% off; 12 of 14 go the right way. This met our marks."], "members": [{"member": "n = 0 (Al48N48)", "r²SCAN+rVV10": 95.0, "r²SCAN": 91.4, "PBEsol": 92.5, "LDA": 96.0, "HSE06": 92.0}, {"member": "n = 2 (Al44Be2Sn2N48)", "r²SCAN+rVV10": 90.4, "r²SCAN": 86.9, "PBEsol": 88.2, "LDA": 91.6, "HSE06": 87.6}, {"member": "n = 4 (Al40Be4Sn4N48)", "r²SCAN+rVV10": 85.2, "r²SCAN": 81.5, "PBEsol": 83.5, "LDA": 86.8, "HSE06": 82.0}, {"member": "n = 6 (Al36Be6Sn6N48)", "r²SCAN+rVV10": 72.7, "r²SCAN": 68.7, "PBEsol": 72.4, "LDA": 75.2, "HSE06": 69.0}, {"member": "n = 8 (Al32Be8Sn8N48)", "r²SCAN+rVV10": 75.1, "r²SCAN": 71.7, "PBEsol": 73.0, "LDA": 75.9, "HSE06": 71.6}, {"member": "n = 12 (Al24Be12Sn12N48)", "r²SCAN+rVV10": 73.5, "r²SCAN": 70.2, "PBEsol": 72.2, "LDA": 75.5, "HSE06": 71.1}], "agreement": {"margin": 2.0, "all methods": {"on_each_member's_sign": {"agree": 6, "disagree": 0}, "on_each_pair's_order": {"agree": 12, "disagree": 0, "too_close_to_tell": 3}}, "r²SCAN against r²SCAN+rVV10": {"on_each_member's_sign": {"agree": 6, "disagree": 0}, "on_each_pair's_order": {"agree": 13, "disagree": 0, "too_close_to_tell": 2}, "mean_difference": -3.58, "mean_absolute_difference_as_percent_of_the_mean_size": 4.4, "mean_absolute_difference_in_changes_between_members_as_percent_of_their_mean_size": 2.6}, "PBEsol against r²SCAN+rVV10": {"on_each_member's_sign": {"agree": 6, "disagree": 0}, "on_each_pair's_order": {"agree": 12, "disagree": 0, "too_close_to_tell": 3}, "mean_difference": -1.68, "mean_absolute_difference_as_percent_of_the_mean_size": 2.1, "mean_absolute_difference_in_changes_between_members_as_percent_of_their_mean_size": 8.2}, "LDA against r²SCAN+rVV10": {"on_each_member's_sign": {"agree": 6, "disagree": 0}, "on_each_pair's_order": {"agree": 12, "disagree": 0, "too_close_to_tell": 3}, "mean_difference": 1.52, "mean_absolute_difference_as_percent_of_the_mean_size": 1.8, "mean_absolute_difference_in_changes_between_members_as_percent_of_their_mean_size": 6.9}, "HSE06 against r²SCAN+rVV10": {"on_each_member's_sign": {"agree": 6, "disagree": 0}, "on_each_pair's_order": {"agree": 13, "disagree": 0, "too_close_to_tell": 2}, "mean_difference": -3.1, "mean_absolute_difference_as_percent_of_the_mean_size": 3.8, "mean_absolute_difference_in_changes_between_members_as_percent_of_their_mean_size": 5.1}}}, {"quantity": "the polarisation that reverses by the layered hexagonal structure, in μC/cm²", "methods_and_checks": ["DFT, from structures that the learned potential PET-MAD proposed. Each semilocal functional has its own relaxations, and any other method is a single point on those of r²SCAN+rVV10. The nearest checks against measurements follow, for r²SCAN+rVV10. The polarisation, against the remanent one of AlScN, AlBN, AlYN, AlGdN, GaScN and ZnMgO films: 7% off on 15 values (mark 10%); the changes are 37% off; 6 of 6 go the right way. This met our marks."], "members": [{"member": "n = 0 (Al48N48)", "r²SCAN+rVV10": 135.0, "r²SCAN": 134.7, "PBEsol": 133.8, "LDA": 136.0}, {"member": "n = 2 (Al44Be2Sn2N48)", "r²SCAN+rVV10": 134.8, "r²SCAN": 134.5, "PBEsol": 133.8, "LDA": 135.9}, {"member": "n = 4 (Al40Be4Sn4N48)", "r²SCAN+rVV10": 133.4, "r²SCAN": 133.1, "PBEsol": 132.5, "LDA": 134.7}, {"member": "n = 6 (Al36Be6Sn6N48)", "r²SCAN+rVV10": 133.2, "r²SCAN": 132.9, "PBEsol": 132.6, "LDA": 134.7}, {"member": "n = 8 (Al32Be8Sn8N48)", "r²SCAN+rVV10": 133.6, "r²SCAN": 133.3, "PBEsol": 133.2, "LDA": 135.4}, {"member": "n = 12 (Al24Be12Sn12N48)", "r²SCAN+rVV10": 131.9, "r²SCAN": 131.5, "PBEsol": 131.9, "LDA": 134.0}], "agreement": {"margin": 0.3, "all methods": {"on_each_member's_sign": {"agree": 6, "disagree": 0}, "on_each_pair's_order": {"agree": 12, "disagree": 0, "too_close_to_tell": 3}}, "r²SCAN against r²SCAN+rVV10": {"on_each_member's_sign": {"agree": 6, "disagree": 0}, "on_each_pair's_order": {"agree": 12, "disagree": 0, "too_close_to_tell": 3}, "mean_difference": -0.317, "mean_absolute_difference_as_percent_of_the_mean_size": 0.2, "mean_absolute_difference_in_changes_between_members_as_percent_of_their_mean_size": 2.4}, "PBEsol against r²SCAN+rVV10": {"on_each_member's_sign": {"agree": 6, "disagree": 0}, "on_each_pair's_order": {"agree": 12, "disagree": 0, "too_close_to_tell": 3}, "mean_difference": -0.683, "mean_absolute_difference_as_percent_of_the_mean_size": 0.5, "mean_absolute_difference_in_changes_between_members_as_percent_of_their_mean_size": 39.5}, "LDA against r²SCAN+rVV10": {"on_each_member's_sign": {"agree": 6, "disagree": 0}, "on_each_pair's_order": {"agree": 12, "disagree": 0, "too_close_to_tell": 3}, "mean_difference": 1.47, "mean_absolute_difference_as_percent_of_the_mean_size": 1.1, "mean_absolute_difference_in_changes_between_members_as_percent_of_their_mean_size": 38.0}}}]}